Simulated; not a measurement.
{"formula": "KBiCrCl6", "space_group": "C2/c", "property": "magnetic ground state among collinear orders", "method": {"name": "r²SCAN+U+rVV10 (U = 1 eV on Cr)", "program": "dft", "known_error": "On oxides and halides with a U in our tests, it told rightly whether a magnet has a net moment or is an antiferromagnet in 158 of 184, missed measured ordered moments by 0.3 μB on average, and gave an order to 10 of 11 that really have none. Its competing phases and elements may have used any of our builds. Put on one zero, their energies agreed within 0.13 meV per atom in nine of ten, but about one magnetic run in fifty ended in another state."}, "notes": ["The moments are spins alone, and a site's is that within a sphere whose radius is about 0.4 of its atom's shortest bond.", "The values with spin–orbit coupling rest on a further run, with no atom moved and the spins started along c. All the others leave it out.", "In our tests on five chlorides and bromides, the gap in r²SCAN with a U was up to 1.5 eV too narrow.", "With spin–orbit coupling a gap in r²SCAN+U+rVV10 is usually too narrow, so it needn't be nearer the real one than the gap without.", "With a U, an order of the d orbitals can distort a crystal far more than it really does."], "caution": "Some of these results are doubtful; see the notes after them.", "values": {"magnetic_order": "ferromagnetic", "kind_of_order_is_decided_in_this_method": false, "net_moment_μB_per_formula_unit": 4.0, "magnetisation_T": 0.18, "site_moments_μB": {"Cr": 3.46}, "with_spin_orbit": {"sizes_of_spin_moments_μB": {"Cr": 3.45}, "net_spin_moment_μB_per_formula_unit": 3.99}, "without_it_on_the_same_k_points": {"sizes_of_spin_moments_μB": {"Cr": 3.46}, "net_spin_moment_μB_per_formula_unit": 4.0}, "list_of_orders": [{"order": "spins opposed in half of the Cr–Cr pairs at 6.78 Å and half at 7.51 Å", "energy_meV_per_magnetic_atom": -0.2}, {"order": "spins opposed in half of the Cr–Cr pairs at 6.78 Å and none at 7.51 Å", "energy_meV_per_magnetic_atom": -0.2}, {"order": "spins opposed in half of the Cr–Cr pairs at 6.78 Å and all at 7.51 Å", "energy_meV_per_magnetic_atom": -0.2}, {"order": "parallel spins", "energy_meV_per_magnetic_atom": 0}, {"order": "spins opposed in all of the Cr–Cr pairs at 6.78 Å and all at 7.51 Å", "energy_meV_per_magnetic_atom": 0.3}]}, "structure": {"cell": {"a": 6.935, "b": 11.648, "c": 13.089, "beta": 92.31}, "sites": [["K", "4a", 0, 0, 0], ["Bi", "4e", 0, 0.3344, 0.25], ["Cr", "4e", 0, 0.671, 0.25], ["Cl", "8f", 0.1272, 0.4751, 0.8643], ["Cl", "8f", 0.1662, 0.184, 0.8549], ["Cl", "8f", 0.1829, 0.1874, 0.3713]], "relaxed_in": "r²SCAN+U+rVV10 (U = 1 eV on Cr)", "starting_structure": "a calculated one from the Alexandria database"}, "ground_state": {"method": "r²SCAN+U+rVV10", "program": "dft", "energy_above_hull_meV_per_atom": 46}, "notes_on_the_results": {"notes": ["By their coarse meshes of k-points, the list's energies can be several meV off.", "The lowest orders that were compared lie within 1 meV per magnetic atom of each other, so in this method the crystal would order only below about 10 K, if at all, unless other pairs of spins couple more strongly.", "The crystal's relaxation began in space group P-31c with 18 atoms in the primitive cell, and didn't keep that symmetry.", "The magnetic order is undecided, since the lowest states are too close to rank with confidence. One of them has opposed spins and no net moment, and the values are for another.", "No state is clearly lower than this one, of those found from nine collinear starts. The list's distances and energies, per Cr, are from rougher runs with fewer k-points, on the structure relaxed from parallel spins. With the full k-points, and relaxed only where that promised a gain, the best other state lies 0.2 meV per Cr lower. That is so slight that parallel spins are shown by convention. The gap depends on the order: in r²SCAN+U+rVV10 and on the same k-points, another state, with opposed spins and no net moment, has a gap that is 0.09 eV wider. The list leaves out further states, from 0.0 up.", "The electrons with a U may settle in several states, and this is the lowest that a search found in this cell. The orbitals with a U have less symmetry than the starting structure, and the atoms were free to follow. A run that starts from free atoms' orbitals, with high parallel spins, ends instead in a metal. That lies 23 meV per atom above the lowest state that a search of the orbitals finds, with both on a starting guess that a learned potential had relaxed and DFT hadn't."]}}